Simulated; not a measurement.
{"title": "HCl breaking the Ge–Si back bond of (*Si)₂(*SiH)GeH, on Si₀.₅Ge₀.₅(100)-(2×1), with one H on each dimer atom, at site 3", "sort": "cleavage of a back bond", "process": "chemical etching, by neutral molecules or atoms in a vacuum, with no ions, light or solvent", "equation": "(*Si)₂(*SiH)GeH + HCl(g) → (*Si)(*SiH)GeHCl + *SiH", "notation": "A star marks an atom that is bound to the rest of the solid, a dot a dangling bond, and (g) one molecule or atom in the gas.", "surface": "Si₀.₅Ge₀.₅(100)-(2×1), with one H on each dimer atom.", "molecules": ["HCl, hydrogen chloride"], "series": [{"series": "A molecule breaks one of a surface atom's bonds (the proton's relay: none; the surface: Si₀.₅Ge₀.₅(100)-(2×1), with one H on each dimer atom; the site: 3; the bond: to *Si (a back bond); the atom's end groups: H; the atom's bonds to the solid: 3)", "what_changes": "the etchant", "here": "HCl"}, {"series": "A molecule breaks one of a surface atom's bonds (the etchant: HCl; the proton's relay: none; the surface: Si₀.₅Ge₀.₅(100)-(2×1), with one H on each dimer atom; the site: 3; the atom's end groups: H; the atom's bonds to the solid: 3; the kind of bond: one to the solid)", "what_changes": "the bond", "here": "to *Si (a back bond)"}, {"series": "A molecule breaks one of a surface atom's bonds (the etchant: HCl; the proton's relay: none; the atom's end groups: H; the atom's bonds to the solid: 3; the kind of bond: one to the solid)", "what_changes": "the surface and its site, and where an atom has unlike bonds the one that breaks", "here": "Si₀.₅Ge₀.₅(100)-(2×1), with one H on each dimer atom; site 3; (*Si)₂(*SiH)GeH; bond to *Si (a back bond)"}], "method": {"slab": "The slab was cut from the bulk crystal, with 7 atomic layers and an H-capped back. The lowest 2 layers and their H are held. For this record DFT relaxed all but the 32 held atoms of the slab's 80 (Ge₂₈Si₂₈H₂₄), in a periodic cell of 11.07 by 11.07 Å at 90° (1.22 nm²) that is 25 Å high.", "dft": "Plane-wave PAW DFT, with a cutoff of 510 eV (around which the plane waves fade out), a 2×2 mesh of k-points shifted from Γ by 0.5 and 0.5 of a step, Gaussian smearing of 0.01 eV and a dipole correction. Each gas is one molecule in a box, at the same cutoff. Structures were converged on r²SCAN+rVV10's own forces, to 0.03 eV/Å unless a doubt says otherwise, by our optimiser, in which a learned potential only chooses the next point. Each energy is then a single point with a search for lower electronic states, magnetic ones included. The values in HSE06-D3(BJ), rev-vdW-DF2, RPBE and ωB97M-V are such single points on r²SCAN+rVV10's structures, and not those methods' own minima or saddles. RPBE has no dispersion term, so can put a state that dispersion binds, as it does a large adsorbed molecule, far too high.", "search": "Paths were searched with the potential PET-MAD (PET-MAD-S 1.6, learned from r²SCAN without spin), with D3(BJ) added. From 2 choices of reacting atoms it relaxed 287 poses with the bonds half made, tried to climb from 7 of them to saddles, and drove the bonds from 78 other starts, and found 2 paths, repeats included. 2 of the lowest paths were then tried in DFT. Each saddle has a negative curvature in DFT, and was followed down on both sides. A lower path, or another reaction altogether, may exist. Any barrier between the gas and the path's start wasn't searched for in DFT. Beside those counts, a second search from 25 new starts, with another learned potential, offered DFT one further path. ", "zero_point_terms": "They are harmonic, from the vibrations of 12 atoms at and around the reacting bonds, with all the others held.", "warnings": "The optimiser's points go through the program's interface for dynamics, which can warn of a trajectory's energy whenever the search jumps to an unrelated structure. A real change of electronic state at a given structure shows against its single point, and is then listed as a doubt."}, "known_errors": ["Where 17 saddles from the same search were set against experiments, mostly for small molecules on silicon and metals, r²SCAN+rVV10's energy from the gas was off by 0.38 eV on average (70% of their mean size), and too low in 16. Against seven measured activation energies of eliminations from silanes, halodisilanes and germanes in the gas, r²SCAN+rVV10 with zero-point terms was off by 0.18 eV on average (8%), and missed our mark on the changes between like reactions (0.28 eV off, or about 100% of their mean size). On those molecules ωB97M-V (7%) and CCSD(T) (5%) met our marks. The highest step of one atom's removal didn't predict the measured activation energies of eight whole etches of Si and SiO₂, and missed our mark. Three of those, all by halogens or their atoms, had a stage for which no path to a stable product was found, and the other five were off by 0.8 eV on average (about 80%).", "In a random 44 steps with a whole barrier, a harder search from another seed moved that by a mean 0.04 eV (3%), and lowered no highest saddle by over 0.05 eV, but in two it found only a barrier 0.3 or 0.5 eV (5 or 48%) higher. Of eight with a partial or stray path, it lowered one by 1.05 eV (75% of those barriers' mean). Of 11 with no barrier, it gave a saddle in one. ", "Energies are electronic ones, extrapolated to no smearing, with no zero-point, thermal or entropy terms and no spin–orbit coupling. They hold for this slab and coverage, and the slab's size wasn't varied for this case."], "doubts": ["The alloy is one random arrangement, with each layer half Ge and every dimer Si–Ge, whereas Ge gathers at a real face."], "reacting_bonds": {"mechanism_searched": "The reacting Ge atom gains Cl, and the Si atom from which it parts gains H.", "site_and_mechanism": "directly", "bonds_to_form": ["Ge50–Cl81", "Si47–H82"], "bonds_to_break": ["Cl81–H82", "Ge50–Si47"]}, "outcome": "Two saddles were found on the path. On the way other bonds change, and later change back (in intermediate 1, Si47–Cl81 and Ge50–H82 formed). ", "values": [{"quantity": "barrier", "definition": "The energy of saddle 1 less that of the path's start. It's the path's largest rise from a minimum to a later saddle.", "eV": {"r²SCAN+rVV10": 1.24, "HSE06-D3(BJ)": 1.34, "rev-vdW-DF2": 1.14, "RPBE": 1.39, "ωB97M-V": 1.4}, "agreement": "The slab's 4 methods with dispersion span 0.26 eV, or 21% of r²SCAN+rVV10's value.", "zero_point_term_to_add_eV": {"r²SCAN+rVV10": -0.05}}, {"quantity": "saddle's energy from the gas", "definition": "The energy of saddle 1 less that of the reactants apart. It's negative where the saddle lies below the gas's level.", "eV": {"r²SCAN+rVV10": 1.05, "HSE06-D3(BJ)": 1.1, "rev-vdW-DF2": 0.96, "RPBE": 1.54, "ωB97M-V": 1.19}, "agreement": "The slab's 4 methods with dispersion agree on the sign, and span 0.23 eV, or 22% of r²SCAN+rVV10's value. RPBE, without dispersion, has the same sign as r²SCAN+rVV10.", "zero_point_term_to_add_eV": {"r²SCAN+rVV10": -0.02}}, {"quantity": "reverse barrier", "definition": "The energy of saddle 1 less that of the path's end. It's the largest such rise on the way back from the path's end.", "eV": {"r²SCAN+rVV10": 0.95, "HSE06-D3(BJ)": 0.98, "rev-vdW-DF2": 0.84, "RPBE": 1.03, "ωB97M-V": 1.13}, "agreement": "The slab's 4 methods with dispersion span 0.29 eV, or 31% of r²SCAN+rVV10's value.", "zero_point_term_to_add_eV": {"r²SCAN+rVV10": -0.08}}, {"quantity": "largest rise", "definition": "Each method's own largest rise from one state to a later one, between the reactants and the products, among the states that it calculated. In r²SCAN+rVV10 it's from the path's start to saddle 1.", "eV": {"r²SCAN+rVV10": 1.24, "HSE06-D3(BJ)": 1.34, "rev-vdW-DF2": 1.14, "RPBE": 1.54, "ωB97M-V": 1.4}, "agreement": "The slab's 4 methods with dispersion span 0.26 eV, or 21% of r²SCAN+rVV10's value.", "zero_point_term_to_add_eV": {"r²SCAN+rVV10": -0.05}}, {"quantity": "adsorption energy", "definition": "The energy of the path's start less that of the reactants apart. It's negative where the gas binds, before it reacts. Only places near the reacting sites were searched.", "eV": {"r²SCAN+rVV10": -0.19, "HSE06-D3(BJ)": -0.24, "rev-vdW-DF2": -0.18, "RPBE": 0.14, "ωB97M-V": -0.21}, "agreement": "The slab's 4 methods with dispersion agree on the sign, and span 0.06 eV, or 32% of r²SCAN+rVV10's value. RPBE, without dispersion, has the opposite sign to r²SCAN+rVV10.", "zero_point_term_to_add_eV": {"r²SCAN+rVV10": 0.03}}, {"quantity": "reaction energy", "definition": "The energy of the path's end less that of the reactants apart. It's negative where the step releases energy. The product is the minimum in which this path ends, and may not be the lowest.", "eV": {"r²SCAN+rVV10": 0.1, "HSE06-D3(BJ)": 0.12, "rev-vdW-DF2": 0.12, "RPBE": 0.51, "ωB97M-V": 0.07}, "agreement": "The slab's 4 methods with dispersion agree on the sign, and span 0.05 eV. RPBE, without dispersion, has the same sign as r²SCAN+rVV10.", "zero_point_term_to_add_eV": {"r²SCAN+rVV10": 0.06}}, {"quantity": "reaction energy to the lowest product found", "definition": "The same equation's energy, to the lowest product found, which was built from another form of it by exchanging the places of unlike groups on one or two atoms, and relaxed by DFT. No path to that product is given. This case's series take this value. Its route or site: directly. In it Si42 is bonded to H82, Si37, Si34 and Si49; Ge50 is bonded to H74, Cl81, Si53 and Si47; Cl81 is bonded to Ge50; H82 is bonded to Si42.", "eV": {"r²SCAN+rVV10": -0.07, "HSE06-D3(BJ)": -0.04, "rev-vdW-DF2": -0.07, "RPBE": 0.33, "ωB97M-V": -0.1}, "agreement": "The slab's 4 methods with dispersion agree on the sign, and span 0.06 eV. RPBE, without dispersion, has the opposite sign to r²SCAN+rVV10."}], "rate_constants": {"about": "log₁₀ of rates in s⁻¹ over one saddle at one site, by harmonic transition-state theory. Each takes its method's energies, and r²SCAN+rVV10's quantum vibrations of the atoms that the zero-point terms cover, with those under 50 cm⁻¹ raised to that. The spread is that of the methods with dispersion. It isn't the whole error, since tunnelling, other paths, anharmonic motion and the other atoms' entropy are left out. None is given where a barrier is too low for the theory, or from a molecule that the method binds by under 3kT. They haven't been checked against measurements, and aren't rates of growth or etching.", "tables": [{"of": "From the gas over saddle 1. It's for a free site and an ideal gas at 1 Torr, and holds while adsorbed molecules mostly desorb again. None is given where they would mostly fill the site.", "rates": [{"celsius": 25, "log10_per_second": {"r²SCAN+rVV10": -14.5, "HSE06-D3(BJ)": -15.4, "rev-vdW-DF2": -12.9, "RPBE": -22.8, "ωB97M-V": -16.9}, "spread_in_decades": 4.0}, {"celsius": 250, "log10_per_second": {"r²SCAN+rVV10": -7.0, "HSE06-D3(BJ)": -7.5, "rev-vdW-DF2": -6.1, "RPBE": -11.7, "ωB97M-V": -8.4}, "spread_in_decades": 2.3}, {"celsius": 600, "log10_per_second": {"r²SCAN+rVV10": -2.9, "HSE06-D3(BJ)": -3.1, "rev-vdW-DF2": -2.3, "RPBE": -5.7, "ωB97M-V": -3.7}, "spread_in_decades": 1.4}]}, {"of": "From the path's start over saddle 1. The molecule can desorb instead, so this doesn't rank gases by how readily they react.", "rates": [{"celsius": 25, "log10_per_second": {"r²SCAN+rVV10": -8.2, "HSE06-D3(BJ)": -9.9, "rev-vdW-DF2": -6.5, "RPBE": null, "ωB97M-V": -11.0}, "spread_in_decades": 4.5}, {"celsius": 250, "log10_per_second": {"r²SCAN+rVV10": 0.4, "HSE06-D3(BJ)": -0.6, "rev-vdW-DF2": 1.4, "RPBE": null, "ωB97M-V": -1.2}, "spread_in_decades": 2.6}]}, {"of": "Backwards from the path's end over saddle 1.", "rates": [{"celsius": 25, "log10_per_second": {"r²SCAN+rVV10": -2.2, "HSE06-D3(BJ)": -2.6, "rev-vdW-DF2": -0.3, "RPBE": -3.5, "ωB97M-V": -5.2}, "spread_in_decades": 4.9}, {"celsius": 250, "log10_per_second": {"r²SCAN+rVV10": 4.3, "HSE06-D3(BJ)": 4.1, "rev-vdW-DF2": 5.4, "RPBE": 3.6, "ωB97M-V": 2.6}, "spread_in_decades": 2.8}, {"celsius": 600, "log10_per_second": {"r²SCAN+rVV10": 7.8, "HSE06-D3(BJ)": 7.7, "rev-vdW-DF2": 8.5, "RPBE": 7.4, "ωB97M-V": 6.8}, "spread_in_decades": 1.7}]}]}, "states": {"about": "All of these are r²SCAN+rVV10's, unless a key names another method. An atom's number is its place in the cell, and a bonded neighbour is any atom within about 1.3 times the sum of the covalent radii, which at a saddle can be a mere contact. Energies count from the surface before the step, with any arriving gas far away. An imaginary wavenumber is from DFT's curvature along a direction that the optimiser's model gave, so its size is a lower limit. Stiff vibrations are the harmonic ones above 1300 cm⁻¹, of the atoms around the reacting bonds alone. Bader's charges are left out where their basins were doubtful, and on a slab with covalent bonds between like atoms, where their signs can mislead. Löwdin's are on another scale, and are too positive by the electrons that their orbitals miss, as their mean shows. A slab's gap and edges are those of the whole thin slab at its k-points, surface states and underside included, so they aren't the material's own. Those points omit Γ, so they can overstate even the slab's gap, and serve only to compare states. Where a molecule has no bound empty level, its LUMO is a state of its box. The dipole is the whole cell's, and is positive where its positive end is on top.", "in_order": [{"state": "the surface before the step", "is": "a minimum", "lengths_Å": {"Ge50–Si47": 2.4}, "stiff_vibrations_per_cm": [2062, 2158, 2161], "bonded_neighbours_Å": {"Si47": "Si55 2.35, Ge38 2.38, Ge50 2.40, Ge39 2.41", "Ge50": "H74 1.54, Si47 2.40, Si42 2.41, Si53 2.44"}, "loewdin_charges_e": {"Si47": 0.09, "Ge50": 0.02, "mean of all atoms": 0.03}, "gap_eV": {"r²SCAN+rVV10": 1.68, "HSE06-D3(BJ)": 2.07}, "band_edges_from_the_vacuum_eV": {"r²SCAN+rVV10": {"highest_filled": -5.06, "lowest_empty": -3.38}, "HSE06-D3(BJ)": {"highest_filled": -5.27, "lowest_empty": -3.2}}, "dipole_e_Å": 0.01}, {"state": "the arriving gas", "is": "a molecule of HCl", "lengths_Å": {"Cl81–H82": 1.28}, "stiff_vibrations_per_cm": [2972], "bonded_neighbours_Å": {"Cl81": "H82 1.28", "H82": "Cl81 1.28"}, "loewdin_charges_e": {"Cl81": -0.19, "H82": 0.28, "mean of all atoms": 0.05}, "homo_lumo_gap_eV": {"r²SCAN+rVV10": 7.77, "HSE06-D3(BJ)": 8.29}}, {"state": "the path's start", "is": "a minimum", "energy_eV": -0.19, "lengths_Å": {"Ge50–Cl81": 4.06, "Si47–H82": 3.44, "Cl81–H82": 1.29, "Ge50–Si47": 2.4}, "stiff_vibrations_per_cm": [1976, 2162, 2181, 2768], "bonded_neighbours_Å": {"Si47": "Si55 2.35, Ge38 2.38, Ge50 2.40, Ge39 2.41", "Ge50": "H74 1.55, Si47 2.40, Si42 2.41, Si53 2.44", "Cl81": "H82 1.29", "H82": "Cl81 1.29"}, "loewdin_charges_e": {"Si47": 0.09, "Ge50": 0.02, "Cl81": -0.18, "H82": 0.25, "mean of all atoms": 0.03}, "gap_eV": {"r²SCAN+rVV10": 1.67, "HSE06-D3(BJ)": 2.07}, "dipole_e_Å": -0.06}, {"state": "saddle 1", "is": "a saddle", "energy_eV": 1.05, "lengths_Å": {"Ge50–Cl81": 3.58, "Si47–H82": 1.65, "Cl81–H82": 2.06, "Ge50–Si47": 2.83}, "angles_deg": {"H82–Cl81–Ge50": 18, "Si47–Ge50–Cl81": 54, "Cl81–H82–Si47": 107, "Ge50–Si47–H82": 35}, "imaginary_wavenumber_per_cm": 270, "stiff_vibrations_per_cm": [1556, 2086, 2166, 2212], "bonded_neighbours_Å": {"Si47": "H82 1.65, Si55 2.34, Ge38 2.41, Ge39 2.41, Ge50 2.83", "Ge50": "H74 1.53, H82 1.75, Si42 2.40, Si53 2.43, Si47 2.83", "Cl81": "none", "H82": "Si47 1.65, Ge50 1.75"}, "loewdin_charges_e": {"Si47": 0.29, "Ge50": 0.2, "Cl81": -0.55, "H82": 0.05, "mean of all atoms": 0.03}, "gap_eV": {"r²SCAN+rVV10": 1.55, "HSE06-D3(BJ)": 1.95}, "dipole_e_Å": -0.26}, {"state": "intermediate 1", "is": "a minimum", "energy_eV": 0.61, "lengths_Å": {"Ge50–Cl81": 3.35, "Si47–H82": 1.71, "Cl81–H82": 2.57, "Ge50–Si47": 3.22}, "other_bonds_since_the_reactants": "Si47–Cl81 and Ge50–H82 formed"}, {"state": "saddle 2", "is": "a saddle", "energy_eV": 1.0, "lengths_Å": {"Ge50–Cl81": 2.7, "Si47–H82": 1.55, "Cl81–H82": 2.57, "Ge50–Si47": 3.16}, "angles_deg": {"H82–Cl81–Ge50": 39, "Si47–Ge50–Cl81": 51, "Cl81–H82–Si47": 71, "Ge50–Si47–H82": 19}, "imaginary_wavenumber_per_cm": 187, "stiff_vibrations_per_cm": [1822, 2044, 2160, 2179], "bonded_neighbours_Å": {"Si47": "H82 1.55, Si55 2.34, Ge39 2.39, Ge38 2.44, Cl81 2.54", "Ge50": "H74 1.54, H82 1.76, Si42 2.40, Si53 2.46, Cl81 2.70", "Cl81": "Si47 2.54, Ge50 2.70", "H82": "Si47 1.55, Ge50 1.76"}, "loewdin_charges_e": {"Si47": 0.36, "Ge50": 0.34, "Cl81": -0.41, "H82": -0.1, "mean of all atoms": 0.03}, "gap_eV": {"r²SCAN+rVV10": 1.36, "HSE06-D3(BJ)": 1.76}, "dipole_e_Å": -0.1}, {"state": "the path's end", "is": "a minimum", "energy_eV": 0.1, "lengths_Å": {"Ge50–Cl81": 2.19, "Si47–H82": 1.48, "Cl81–H82": 2.63, "Ge50–Si47": 3.73}, "stiff_vibrations_per_cm": [2030, 2156, 2180, 2251], "bonded_neighbours_Å": {"Si47": "H82 1.48, Si55 2.34, Ge38 2.36, Ge39 2.37", "Ge50": "H74 1.55, Cl81 2.19, Si53 2.43, Si42 2.47", "Cl81": "Ge50 2.19", "H82": "Si47 1.48"}, "loewdin_charges_e": {"Si47": 0.19, "Ge50": 0.34, "Cl81": -0.27, "H82": -0.08, "mean of all atoms": 0.03}, "gap_eV": {"r²SCAN+rVV10": 1.77, "HSE06-D3(BJ)": 2.18}, "dipole_e_Å": -0.2}]}, "structures": {"about": "Positions in Å of the reacting groups and the atoms that hold them, with the vacuum along +z. The minima and saddles are r²SCAN+rVV10's. The slab is periodic in its plane, so two bonded atoms may be printed a cell apart.", "the path's start": "Ge38 11.05 8.33 12.36; Ge39 8.34 11.06 12.65; Si42 6.98 6.84 13.84; Si47 9.79 9.62 13.92; Ge50 8.81 7.76 15.09; Si53 10.54 6.04 15.13; Si55 11.60 10.59 15.08; H74 8.38 8.10 16.54; Cl81 8.30 11.11 17.33; H82 8.34 9.85 17.04", "saddle 1": "Ge38 11.01 8.31 12.41; Ge39 8.32 11.10 12.63; Si42 6.97 6.81 13.79; Si47 9.85 9.77 13.93; Ge50 8.74 7.51 15.24; Si53 10.62 5.97 15.11; Si55 11.67 10.62 15.13; H74 8.31 7.78 16.69; Cl81 8.32 10.93 16.22; H82 8.89 9.25 15.18", "saddle 2": "Ge38 11.02 8.42 12.37; Ge39 8.31 11.10 12.60; Si42 6.92 6.74 13.87; Si47 9.76 9.78 13.96; Ge50 8.57 7.29 15.51; Si53 10.57 5.91 15.19; Si55 11.61 10.61 15.11; H74 8.13 7.29 16.99; Cl81 8.19 9.92 15.95; H82 9.38 8.32 14.33", "the path's end": "Ge38 11.03 8.32 12.36; Ge39 8.34 11.14 12.54; Si42 6.99 6.77 13.98; Si47 9.80 9.75 13.78; Ge50 8.59 6.90 15.86; Si53 10.67 5.83 15.22; Si55 11.55 10.61 15.07; H74 8.02 5.91 16.90; Cl81 8.73 8.67 17.14; H82 8.86 8.88 14.52"}, "run_times": ["search for the step's paths with the learned potential PET-MAD and D3(BJ), 2 runs (82 atoms): 2,413 to 6,192 s each on 16 vCPUs (AMD EPYC, Intel Xeon).", "starts for a second search with the learned potential PET-MAD and D3(BJ), 2 runs (82 atoms): 165 to 242 s each on 8 vCPUs (AMD EPYC, Intel Xeon).", "searches for saddles and their ends with a learned potential, and not DFT, 2 runs (82 atoms): 67 to 79 s each on one shared H100.", "single points on a second search's paths with the learned potential PET-MAD and D3(BJ), 2 runs (82 atoms): 23 to 28 s each on 4 vCPUs (AMD EPYC, Intel Xeon).", "r²SCAN+rVV10 relaxation, with the learned potential PET-MAD choosing the steps, 8 runs (80 to 82 atoms): 45 to 159 s each on 16 vCPUs (AMD EPYC, AMD EPYC 9755, Intel Xeon, Intel Xeon 6975P-C).", "r²SCAN+rVV10 single point, with a search for lower electronic states, 18 runs (80 to 82 atoms): 63 to 503 s each on 16 vCPUs (AMD EPYC, AMD EPYC 9755, Intel Xeon).", "r²SCAN+rVV10 relaxation of a molecule in the DFT code, with the learned potential PET-MAD choosing the steps (2 atoms): 11 s on 8 vCPUs (AMD EPYC).", "r²SCAN+rVV10 single point of a molecule in the DFT code, with a search for lower electronic states (2 atoms): 14 s on 8 vCPUs (AMD EPYC).", "r²SCAN+rVV10 search for saddles and their ends in the DFT code, with the learned potential PET-MAD choosing the steps, 2 runs (82 atoms): 566 to 1,295 s each on 16 vCPUs (AMD EPYC).", "search for the lowest product with the learned potential PET-MAD and D3(BJ) (82 atoms): 105 s on 16 vCPUs (Intel Xeon).", "rev-vdW-DF2 single point, with a search for lower electronic states, 5 runs (80 to 82 atoms): 64 to 122 s each on 16 vCPUs (AMD EPYC, AMD EPYC 9755, Intel Xeon, Intel Xeon 6975P-C).", "RPBE single point, with a search for lower electronic states, 5 runs (80 to 82 atoms): 39 to 116 s each on 16 vCPUs (AMD EPYC, AMD EPYC 9755, Intel Xeon).", "HSE06-D3(BJ) single point, with a search for lower electronic states, 2 runs (82 atoms): 17 to 18 s each on one H100.", "ωB97M-V single point, with a search for lower electronic states, 2 runs (82 atoms): 40 s each on one H100.", "rev-vdW-DF2 single point of a molecule in the DFT code, with a search for lower electronic states (2 atoms): 8 s on 8 vCPUs (AMD EPYC).", "RPBE single point of a molecule in the DFT code, with a search for lower electronic states (2 atoms): 5 s on 8 vCPUs (AMD EPYC).", "HSE06-D3(BJ) single point of a molecule in the DFT code, with a search for lower electronic states (2 atoms): 11 s on 8 vCPUs (AMD EPYC).", "ωB97M-V single point of a molecule in the DFT code, with a search for lower electronic states (2 atoms): 29 s on 8 vCPUs (AMD EPYC).", "HSE06-D3(BJ) single point, with a search for lower electronic states (80 atoms): 19 s on one H200.", "ωB97M-V single point, with a search for lower electronic states (80 atoms): 37 s on one H200.", "HSE06-D3(BJ) single point, with a search for lower electronic states, 2 runs (82 atoms): 455 to 1,197 s each on 16 vCPUs (AMD EPYC, Intel Xeon).", "ωB97M-V single point, with a search for lower electronic states, 2 runs (82 atoms): 1,820 to 3,278 s each on 16 vCPUs (Intel Xeon).", "r²SCAN+rVV10 force constants by finite differences in the DFT code, 13 runs (80 to 82 atoms): 541 to 1,622 s each on 16 vCPUs (AMD EPYC, Intel Xeon, Intel Xeon 6975P-C).", "r²SCAN+rVV10 force constants by finite differences in the DFT code (2 atoms): 21 s on 8 vCPUs (AMD EPYC).", "rev-vdW-DF2 single points on 4 structures in the DFT code, with a search for lower electronic states, 2 runs (82 atoms): 284 to 1,083 s each on 16 vCPUs (AMD EPYC, Intel Xeon).", "RPBE single points on 4 structures in the DFT code, with a search for lower electronic states, 2 runs (82 atoms): 158 to 403 s each on 16 vCPUs (AMD EPYC, AMD EPYC 9755).", "HSE06-D3(BJ) single points on 4 structures in the DFT code, with a search for lower electronic states (82 atoms): 2,701 s on 16 vCPUs (AMD EPYC).", "ωB97M-V single points on 4 structures in the DFT code, with a search for lower electronic states (82 atoms): 7,280 s on 16 vCPUs (AMD EPYC).", "r²SCAN+rVV10 search for a saddle and its ends in the DFT code, with the learned potential PET-MAD choosing the steps, 2 runs (82 atoms): 327 to 371 s each on 16 vCPUs (AMD EPYC).", "HSE06-D3(BJ) single points on 4 structures in the DFT code, with a search for lower electronic states (82 atoms): 69 s on one H100.", "ωB97M-V single points on 4 structures in the DFT code, with a search for lower electronic states (82 atoms): 186 s on one H100."]}